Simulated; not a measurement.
{"formula": "Sr2Pd4InSi3", "space_group": "P-4m2", "property": "electric field gradients and quadrupole couplings", "method": {"name": "r²SCAN", "program": "our DFT code", "known_error": "In our tests on 74 crystals, 83 quadrupole couplings of various elements lay typically 10% from the measured ones, and within 25% four times in five, though small ones can be far off."}, "notes": ["The gradients are for atoms at rest. Vzz is the tensor's principal value of largest size. A coupling is the size of eQVzz/h, for the isotope's tabulated quadrupole moment Q (Stone, IAEA, INDC(NDS)-0833, 2021). A site's number counts its element's sites in the structure's order.", "Spin–orbit coupling is left out, which can move the gradients at and beside In. In our tests it moved some heavy elements' by next to nothing, and Bi's in Bi₂Se₃ by over half."], "caution": "Some of these results are doubtful; see the notes after them.", "values": {"sites": {"Sr": {"Vzz_1e21_V_per_m2": 2.42, "asymmetry": 0.22, "isotope": "87Sr", "quadrupole_coupling_size_MHz": 17.9, "highest_NQR_line_MHz": 2.96}, "Pd1": {"Vzz_1e21_V_per_m2": 6.09, "asymmetry": 0.0, "isotope": "105Pd", "quadrupole_coupling_size_MHz": 97.2, "highest_NQR_line_MHz": 29.2}, "Pd2": {"Vzz_1e21_V_per_m2": 6.34, "asymmetry": 0.0, "isotope": "105Pd", "quadrupole_coupling_size_MHz": 101, "highest_NQR_line_MHz": 30.4}, "Pd3": {"Vzz_1e21_V_per_m2": 6.03, "asymmetry": 0.21, "isotope": "105Pd", "quadrupole_coupling_size_MHz": 96.2, "highest_NQR_line_MHz": 28.6}, "In": {"Vzz_1e21_V_per_m2": -5.66, "asymmetry": 0.0, "Vzz_axis": "along c", "isotope": "115In", "quadrupole_coupling_size_MHz": 106, "highest_NQR_line_MHz": 17.6}, "Si1": {"Vzz_1e21_V_per_m2": -2.64, "asymmetry": 0.0}, "Si2": {"Vzz_1e21_V_per_m2": -0.88, "asymmetry": 0.2}}}, "structure": {"cell": {"a": 4.357, "c": 10.314}, "sites": [["Sr", "2g", 0, 0.5, 0.2438], ["Pd", "1a", 0, 0, 0], ["Pd", "1b", 0.5, 0.5, 0], ["Pd", "2g", 0, 0.5, 0.6486], ["In", "1c", 0.5, 0.5, 0.5], ["Si", "1d", 0, 0, 0.5], ["Si", "2g", 0, 0.5, 0.8854]], "relaxed_in": "r²SCAN", "starting_structure": "a calculated one from the Alexandria database"}, "ground_state": {"method": "r²SCAN", "program": "our DFT code", "energy_above_hull_meV_per_atom": 47, "magnetic_order": "none"}, "notes_on_the_results": {"notes": ["By Löwdin's projections, In's p orbital along the axis of Vzz holds 0.77 electrons, and the two across it 0.65 each on average. These counts move charge from anions to cations, so they compare only between sites with like neighbours, and to about 0.03 electron. In our tests an imbalance of under 0.2 electron followed the gradient poorly.", "The gradient at Pd1, Pd2 and Pd3 is what is left of large parts that cancel. In our repeats of gradients over 0.3 × 10²¹ V/m² that passed our other checks, our DFT code's and VASP's sizes differed by over a quarter at 3 of 36 sites of Pd and 12 of 55 of Pt.", "At Sr, Pd1, Pd2, Pd3, Si1 and Si2, a coarser mesh of k-points may change the gradient by up to a quarter, or by 0.04 × 10²¹ V/m² where it is small."]}, "run_times": {"this_property": ["Our DFT code, r²SCAN single point with electric field gradients (10 atoms, 2,028 k-points): 23 s on 16 vCPUs (AMD EPYC).", "Our DFT code, r²SCAN single point with electric field gradients (10 atoms, 968 k-points): 39 s on 4 vCPUs (AMD EPYC).", "Our DFT code, r²SCAN single point (10 atoms, 432 k-points): 38 s on 4 vCPUs (AMD EPYC).", "Together these used 11 vCPU-minutes."]}}